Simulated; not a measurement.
{"formula": "Cu3WO6", "space_group": "Pa-3", "property": "magnetic ground state among collinear orders", "method": {"name": "r²SCAN+U (U = 3 eV on Cu and 3 eV on W)", "program": "dft", "known_error": "It can choose the wrong order, or give one to a crystal that really has none, and on three antiferromagnets of divalent Cu in our tests, r²SCAN with a U made the strongest coupling 1.3 to 1.9 times the measured one. Its competing phases and elements may have used one too. Put on one zero, their energies agreed within 0.13 meV per atom in nine of ten, but about one magnetic run in fifty ended in another state."}, "notes": ["The moments are spins alone, and a site's is that within a sphere whose radius is about 0.4 of its atom's shortest bond.", "A label such as O2 counts that element's sites, in the structure's order.", "The values with spin–orbit coupling rest on a further run, with no atom moved and the spins started along c. All the others leave it out.", "In our tests on ten oxides and oxychlorides of divalent Cu, the gap in r²SCAN with a U missed measured ones by 0.4 eV on average, and was from 1.0 too narrow to 0.4 too wide."], "caution": "Some of these results are doubtful; see the notes after them.", "structure": {"cell": {"a": 9.799}, "sites": [["Cu", "24d", 0.0965, 0.2495, 0.8598], ["W", "8c", 0.3834, 0.3834, 0.3834], ["O", "24d", 0.0383, 0.1949, 0.5565], ["O", "24d", 0.09, 0.7192, 0.697]], "relaxed_in": "r²SCAN+U (U = 3 eV on Cu and 3 eV on W)", "starting_structure": "a measured one from the Crystallography Open Database"}, "values": {"magnetic_order": "antiferromagnetic", "kind_of_order_is_decided_in_this_method": true, "net_moment_μB_per_formula_unit": 0.0, "site_moments_μB": {"Cu": [0.68, -0.68], "O2": [0.09, -0.09]}, "with_spin_orbit": {"sizes_of_spin_moments_μB": {"Cu": 0.68}}, "without_it_on_the_same_k_points": {"sizes_of_spin_moments_μB": {"Cu": 0.68}}, "list_of_orders": [{"order": "spins opposed in 1/3 of the Cu–Cu pairs at 2.97 Å, 2/3 at 3.23 Å and all at 3.56 Å", "energy_meV_per_magnetic_atom": -13.3}, {"order": "spins opposed in half of the Cu–Cu pairs at 2.97 Å, half at 3.23 Å and all at 3.56 Å", "energy_meV_per_magnetic_atom": -13.2}, {"order": "the ground state's order (spins opposed in all of the Cu–Cu pairs at 2.97 Å, none at 3.23 Å and all at 3.56 Å)", "energy_meV_per_magnetic_atom": -13.1}, {"order": "spins opposed in half of the Cu–Cu pairs at 2.97 Å, 2/3 at 3.23 Å and 5/6 at 3.56 Å", "energy_meV_per_magnetic_atom": -11.4}, {"order": "parallel spins", "energy_meV_per_magnetic_atom": 0}]}, "ground_state": {"method": "r²SCAN+U", "program": "dft", "energy_above_hull_meV_per_atom": 21}, "notes_on_the_results": {"notes": ["By their coarse meshes of k-points, the list's energies can be several meV off.", "Spins are opposed in all of the Cu–Cu pairs at 2.97 Å and in none at 3.18 Å.", "This is the lowest state found from 79 collinear starts. The list's distances and energies, per Cu, are from rougher runs with fewer k-points, on the structure relaxed from parallel spins. With the two compared states relaxed and with the full k-points, this state lies 15.2 meV per Cu below parallel spins. The order that is lowest in the list has no final run to set against this one, so the pattern of the opposed spins is in doubt. The list leaves out further states, from −11.3 up.", "The electrons with a U may settle in several states, and this is the lowest that a search found in this cell."]}}